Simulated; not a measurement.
{"material": "Hf0.5Zr0.5O2 with Sc on 6.25% of the cation sites and compensating vacancies on 1.56% of the O sites, as a (001) film at +3% biaxial strain", "series": ["Hf0.5Zr0.5O2 with 2 X on cation sites and 1 anion vacancy, in a cell of 32 formula units, as a (001) film at +3% strain: the element X changes", "Hf0.5Zr0.5O2 with 2 Sc on cation sites and 1 anion vacancy, in a cell of 32 formula units, as a (001) film: the strain changes", "Fluorite oxides with 2 Sc on cation sites and 1 anion vacancy, in a cell of 32 formula units, as a (001) film at +3% strain: the host changes"], "method": "Plane-wave PAW DFT in our DFT code, with static nuclei, in a neutral periodic cell of 32 formula units, Hf15Zr15Sc2O63. Structures were searched with the learned potential PET-MAD, which also proposed the steps, and relaxed on r²SCAN+rVV10's forces at the k-point (¼, ¼, ¼). Values in r²SCAN, PBEsol and LDA are each relaxed again in that functional, on its own lattice, and HSE06's are single points on the r²SCAN+rVV10 structures. Energies, gaps and charges are taken on four k-points that include Γ, after a search for lower electronic states, which also tries spin in the main method, and in the others if the gap is narrow. A gap is between the last filled and the first empty level there, a defect's included. The smooth cutoff is centred at 570 eV, or 510 eV in HSE06. The film is a bulk cell with no surfaces, whose plane is held at this strain from the same composition's stress-free polar phase (positive is tensile). It can stretch and shear out of that plane. The polar phase's long axis is a, its polar and spacer layers alternate along b, and its polar axis is c. Space groups are those of the pure oxides. Each phase was tested for a plateau by relaxing its atoms further, towards 0.001 eV/Å, and then its cell if they moved, and any fall of over 0.5 meV per formula unit was kept. The cations are in one fixed quasi-random arrangement. Coordinations are Hoppe's effective ones, with their weighted bond lengths. PET-MAD tried each compensating vacancy or guest anion on each site in turn, separately in each stress-free phase. The search for the tetragonal phase leans against forms in which Hf and Zr lose their eighth bond, and of two searches for a sevenfold phase, one that keeps it whole is preferred to one that half collapses. Each rival phase is clamped to the same plane, in the lowest of the orientations that fit it best. The polar phase has the film's named orientation, and is listed again in its own lowest one, which is the fair match for its rivals. Lattices are in the first one's axes. The orientations that are tried follow the pure phase's shape and symmetry, so with dopants or vacancies an untried one can lie lower. The other methods keep the main one's orientations, which needn't be their lowest, as the functionals differ in how far they favour a denser one. A phase that wasn't found may last in an orientation that fits less well. Two cells' levels are lined up by the mean electrostatic potential at their O atoms. There is no vibrational, surface or interface energy.", "known_errors": ["The checks against measurements give mean differences, for r²SCAN+rVV10 unless another method is named. Our marks were set beforehand. A value's is in brackets, and changes between compositions or stresses have to be within 50% of their size, with 80% going the right way.", "The polar phase's lattice constants, against measured ones of HfO2 with Ce, Y or Zr and of ZrO2: 0.6% off on 16 values (mark 1%). This met our marks.", "The HSE06 gap, against a film of Hf0.5Zr0.5O2: 6% too high on 1 value (mark 10%). This met our marks.", "The tetragonal phase's energy over the monoclinic's at 0 K, against the heats of that change in hot HfO2 and ZrO2: 28% too high on 2 values (mark 30%); the change is 98% off. This missed our marks.", "Whether the dopants with which one lab found a high remanent polarisation (Y, La, Sr, Ba, Nd, Sm and Er) favour polar over monoclinic HfO2, at 6.25%, more than those with a low one (Al, Ga, In, Mg, Co and Ni): 42 of 42 pairs go the right way. This met our marks. The order within either group wasn't tested.", "Which way HfO2's phases move with more Y, Sr, Ba, Mg or Ce, against experiment: 5 of 6 go the right way. This met our marks. The wrong one is Mg's.", "Other dopants weren't checked, nor the effects of vacancies or strain.", "VASP's r²SCAN+rVV10 differs by 6% on 23 energies (of 36 meV per formula unit on average).", "In undoped crystals, on 33 energies (of 47 meV per formula unit on average), the differences from the RPA are 6% for r²SCAN+rVV10, 33% for r²SCAN, 13% for PBEsol, 35% for LDA and 50% for HSE06.", "A doped cell's stress-free phases are searched twice, the second time harder. So a lower form may remain.", "Another quasi-random arrangement of the dopants changed 84 energies between phases by 24% on average, and 28 meV per formula unit at most."], "energy_over_the_polar_phase_meV_per_formula_unit": {"monoclinic (P2₁/c)": {"r²SCAN+rVV10": -104.3, "r²SCAN": -117.0, "PBEsol": -118.2, "LDA": -111.2, "HSE06": -125.9, "methods_agree_on_the_sign": "yes"}, "antipolar orthorhombic (Pbca)": {"r²SCAN+rVV10": -29.3, "r²SCAN": -20.3, "PBEsol": -26.0, "LDA": -32.5, "HSE06": -14.9, "methods_agree_on_the_sign": "yes"}, "best-oriented polar": {"r²SCAN+rVV10": -25.0, "r²SCAN": -24.6, "PBEsol": -22.7, "LDA": -22.8, "HSE06": -23.6, "methods_agree_on_the_sign": "yes"}}, "lowest_of_these": {"r²SCAN+rVV10": "monoclinic", "r²SCAN": "monoclinic", "PBEsol": "monoclinic", "LDA": "monoclinic", "HSE06": "monoclinic"}, "changes": {"from": "Hf0.5Zr0.5O2 with Sc on 6.25% of the cation sites and compensating vacancies on 1.56% of the O sites, as a (001) film at 0% biaxial strain", "the monoclinic (P2₁/c) phase's energy over that of the polar phase in the film's named orientation, in meV per formula unit": {"r²SCAN+rVV10": -71.4, "r²SCAN": -70.5, "PBEsol": -69.7, "LDA": -73.5, "HSE06": -71.3, "methods_agree_on_the_sign": "yes"}, "the antipolar orthorhombic (Pbca) phase's energy over that of the polar phase in the film's named orientation, in meV per formula unit": {"r²SCAN+rVV10": -17.1, "r²SCAN": -11.9, "PBEsol": -16.2, "LDA": -20.6, "HSE06": -9.5, "methods_agree_on_the_sign": "yes"}, "the best-oriented polar phase's energy over that of the polar phase in the film's named orientation, in meV per formula unit": {"r²SCAN+rVV10": -25.0, "r²SCAN": -24.6, "PBEsol": -22.7, "LDA": -22.8, "HSE06": -23.6, "methods_agree_on_the_sign": "yes"}, "the polar phase's gap, in eV": {"r²SCAN+rVV10": -0.02, "r²SCAN": 0.02, "PBEsol": 0.01, "LDA": -0.02, "HSE06": -0.02, "methods_agree_on_the_sign": "too close to tell"}, "the polar phase's last filled and first empty levels, in eV": {"HSE06": [-0.06, -0.08]}}, "phases": {"polar orthorhombic (Pca2₁)": {"search": "PET-MAD relaxed 17 starts, of which 17 kept this phase, and r²SCAN+rVV10 refined 1.", "r²SCAN+rVV10": {"a_b_c_A": [5.398, 5.191, 4.992], "angles_deg": [89.8, 89.9, 90.0], "volume_per_cation_site_A3": 34.97, "by_element": {"Sc": {"coordination": 5.8, "bond_A": 2.145, "bader_charge_e": 2.12}, "Hf": {"coordination": 6.5, "bond_A": 2.143, "bader_charge_e": 2.73}, "Zr": {"coordination": 6.4, "bond_A": 2.153, "bader_charge_e": 2.69}, "O": {"coordination": 3.3, "bond_A": 2.149, "bader_charge_e": -1.36}}, "mean_anion_shifts_from_fluorite_A": {"tetragonal_along_a": 0.385, "polar_along_c": 0.235, "antipolar_along_c": 0.252}, "mean_stress_in_the_plane_GPa": 11.3, "rms_shift_from_the_pure_phase_A": 0.11}, "r²SCAN": {"a_b_c_A": [5.415, 5.202, 5.013], "angles_deg": [89.8, 89.8, 90.0]}, "PBEsol": {"a_b_c_A": [5.39, 5.185, 4.982], "angles_deg": [89.8, 89.8, 90.0]}, "LDA": {"a_b_c_A": [5.343, 5.146, 4.931], "angles_deg": [89.8, 89.8, 90.0]}, "gap_eV": {"r²SCAN+rVV10": 3.86, "r²SCAN": 3.97, "PBEsol": 3.5, "LDA": 3.43, "HSE06": 5.01}, "lowest_sites_found": [{"what": "anion vacancy", "bonded_sites": ["Hf", "Sc", "Zr"], "nearest_dopant_A": 2.1}]}, "monoclinic (P2₁/c)": {"search": "PET-MAD relaxed 18 starts, of which 18 kept this phase, and r²SCAN+rVV10 refined 2.", "r²SCAN+rVV10": {"a_b_c_A": [5.398, 5.191, 5.095], "angles_deg": [90.2, 99.5, 90.0], "volume_per_cation_site_A3": 35.2, "by_element": {"Sc": {"coordination": 6.1, "bond_A": 2.135, "bader_charge_e": 2.12}, "Hf": {"coordination": 6.6, "bond_A": 2.129, "bader_charge_e": 2.72}, "Zr": {"coordination": 6.6, "bond_A": 2.142, "bader_charge_e": 2.68}, "O": {"coordination": 3.4, "bond_A": 2.138, "bader_charge_e": -1.35}}, "mean_stress_in_the_plane_GPa": 4.0}, "r²SCAN": {"a_b_c_A": [5.415, 5.202, 5.109], "angles_deg": [90.2, 99.6, 90.0]}, "PBEsol": {"a_b_c_A": [5.39, 5.185, 5.091], "angles_deg": [90.2, 99.8, 90.0]}, "LDA": {"a_b_c_A": [5.343, 5.146, 5.05], "angles_deg": [90.2, 99.9, 90.0]}, "gap_eV": {"r²SCAN+rVV10": 3.93, "r²SCAN": 4.01, "PBEsol": 3.53, "LDA": 3.46, "HSE06": 5.07}, "last_filled_and_first_empty_levels'_shifts_from_the_polar_phase_eV": {"HSE06": [0.06, 0.11]}, "lowest_sites_found": [{"what": "anion vacancy", "bonded_sites": ["Hf", "Sc", "Zr"], "nearest_dopant_A": 2.0}]}, "antipolar orthorhombic (Pbca)": {"search": "PET-MAD relaxed 17 starts, of which 17 kept this phase, and r²SCAN+rVV10 refined 1.", "r²SCAN+rVV10": {"a_b_c_A": [5.398, 5.191, 4.896], "angles_deg": [89.8, 90.4, 90.0], "volume_per_cation_site_A3": 34.3, "by_element": {"Sc": {"coordination": 6.2, "bond_A": 2.167, "bader_charge_e": 2.12}, "Hf": {"coordination": 6.7, "bond_A": 2.151, "bader_charge_e": 2.73}, "Zr": {"coordination": 6.6, "bond_A": 2.163, "bader_charge_e": 2.69}, "O": {"coordination": 3.4, "bond_A": 2.155, "bader_charge_e": -1.36}}, "mean_stress_in_the_plane_GPa": 10.5}, "r²SCAN": {"a_b_c_A": [5.415, 5.202, 4.913], "angles_deg": [89.8, 90.4, 90.0]}, "PBEsol": {"a_b_c_A": [5.39, 5.185, 4.89], "angles_deg": [89.8, 90.4, 90.0]}, "LDA": {"a_b_c_A": [5.343, 5.146, 4.847], "angles_deg": [89.8, 90.4, 90.0]}, "gap_eV": {"r²SCAN+rVV10": 3.97, "r²SCAN": 4.07, "PBEsol": 3.59, "LDA": 3.51, "HSE06": 5.14}, "last_filled_and_first_empty_levels'_shifts_from_the_polar_phase_eV": {"HSE06": [-0.03, 0.1]}, "lowest_sites_found": [{"what": "anion vacancy", "bonded_sites": ["Hf", "Sc", "Zr"], "nearest_dopant_A": 2.0}]}, "tetragonal (P4₂/nmc)": {"search": "PET-MAD relaxed 1 start, of which 0 kept this phase, and r²SCAN+rVV10 refined 1.", "not_found": "In r²SCAN+rVV10 it relaxed to a structure nearer to the polar phase. It ended 0.10 Å rms from the pure polar phase, with 0 atoms over 0.7 Å from its sites, and 14% of the way to the Pbcn phase. That end lies at -23.3 meV per formula unit from the polar phase."}, "non-polar orthorhombic (Pbcn)": {"search": "PET-MAD relaxed 2 starts, of which 0 kept this phase, and r²SCAN+rVV10 refined 1.", "not_found": "In r²SCAN+rVV10 it relaxed to a structure nearer to the polar phase. It ended 0.10 Å rms from the pure polar phase, with 0 atoms over 0.7 Å from its sites, and 13% of the way to the Pbcn phase. That end lies at -22.3 meV per formula unit from the polar phase."}, "best-oriented polar": {"search": "PET-MAD relaxed 18 starts, of which 18 kept this phase, and r²SCAN+rVV10 refined 1.", "r²SCAN+rVV10": {"a_b_c_A": [5.398, 5.191, 4.95], "angles_deg": [89.8, 90.3, 90.0], "volume_per_cation_site_A3": 34.68, "by_element": {"Sc": {"coordination": 5.9, "bond_A": 2.145, "bader_charge_e": 2.12}, "Hf": {"coordination": 6.5, "bond_A": 2.139, "bader_charge_e": 2.73}, "Zr": {"coordination": 6.4, "bond_A": 2.15, "bader_charge_e": 2.69}, "O": {"coordination": 3.3, "bond_A": 2.145, "bader_charge_e": -1.36}}, "mean_stress_in_the_plane_GPa": 8.8}, "r²SCAN": {"a_b_c_A": [5.415, 5.202, 4.969], "angles_deg": [89.8, 90.4, 90.0]}, "PBEsol": {"a_b_c_A": [5.39, 5.185, 4.942], "angles_deg": [89.8, 90.4, 90.0]}, "LDA": {"a_b_c_A": [5.343, 5.146, 4.895], "angles_deg": [89.7, 90.3, 90.0]}, "gap_eV": {"r²SCAN+rVV10": 3.93, "r²SCAN": 4.02, "PBEsol": 3.56, "LDA": 3.49, "HSE06": 5.09}, "last_filled_and_first_empty_levels'_shifts_from_the_polar_phase_eV": {"HSE06": [-0.01, 0.06]}}}, "r²SCAN+rVV10_structure_of_the_polar_phase": {"cell_A": [[10.796, 0.0, 0.0], [0.0, 10.382, 0.0], [0.024, 0.037, 9.984]], "fractional_positions": {"Sc": "0.0164 0.0030 0.0039; 0.2195 0.5301 0.2642", "Hf": "0.0153 0.0091 0.4977; 0.9827 0.2414 0.7509; 0.0161 0.5045 0.5042; 0.9831 0.7455 0.2479; 0.2657 0.2442 0.4975; 0.2659 0.7445 0.5021; 0.5025 0.2362 0.2574; 0.4866 0.2431 0.7495; 0.5128 0.5074 0.9976; 0.5129 0.5069 0.4962; 0.4820 0.7412 0.2484; 0.7346 0.0087 0.7528; 0.7669 0.2435 0.0000; 0.7684 0.2432 0.5005; 0.7665 0.7429 0.9981", "Zr": "0.9868 0.2446 0.2463; 0.0164 0.5065 0.0025; 0.9842 0.7450 0.7539; 0.2321 0.0073 0.2515; 0.2310 0.0028 0.7455; 0.2570 0.2314 0.9799; 0.2366 0.5055 0.7490; 0.2634 0.7429 0.9990; 0.5144 0.0063 0.0027; 0.5162 0.0036 0.5017; 0.4864 0.7419 0.7496; 0.7414 0.0054 0.2494; 0.7341 0.5099 0.2493; 0.7349 0.5065 0.7493; 0.7672 0.7449 0.5016", "O": "0.1465 0.1453 0.1244; 0.1107 0.1423 0.3734; 0.1406 0.1399 0.6207; 0.1113 0.1414 0.8705; 0.0806 0.4051 0.1740; 0.1788 0.4072 0.4294; 0.0669 0.4054 0.6783; 0.1836 0.4053 0.9270; 0.1322 0.6525 0.1267; 0.1051 0.6445 0.3785; 0.1440 0.6383 0.6245; 0.1097 0.6360 0.8746; 0.0680 0.9103 0.1827; 0.1836 0.9096 0.4293; 0.0666 0.9062 0.6722; 0.1808 0.9034 0.9211; 0.3933 0.1433 0.1187; 0.3638 0.1132 0.3691; 0.3941 0.1153 0.6196; 0.3598 0.1043 0.8682; 0.4235 0.3504 0.4079; 0.3186 0.3416 0.6726; 0.4252 0.3466 0.9230; 0.3882 0.6089 0.1229; 0.3576 0.6187 0.3741; 0.3920 0.6095 0.6223; 0.3601 0.6114 0.8726; 0.3218 0.8505 0.1717; 0.4325 0.8444 0.4251; 0.3203 0.8434 0.6739; 0.4333 0.8437 0.9258; 0.6453 0.1408 0.1281; 0.6168 0.1389 0.3795; 0.6438 0.1419 0.6279; 0.6064 0.1402 0.8773; 0.5578 0.4036 0.1706; 0.6759 0.4009 0.4206; 0.5660 0.4042 0.6698; 0.6781 0.4045 0.9237; 0.6377 0.6406 0.1226; 0.6052 0.6375 0.3718; 0.6406 0.6374 0.6215; 0.6098 0.6396 0.8733; 0.5662 0.9105 0.1800; 0.6837 0.9064 0.4265; 0.5691 0.9072 0.6772; 0.6806 0.9081 0.9283; 0.8916 0.1140 0.1219; 0.8627 0.1114 0.3741; 0.8922 0.1107 0.6224; 0.8542 0.1173 0.8691; 0.8191 0.3480 0.1730; 0.9294 0.3465 0.4242; 0.8193 0.3449 0.6730; 0.9318 0.3443 0.9255; 0.8882 0.6102 0.1239; 0.8570 0.6116 0.3738; 0.8929 0.6121 0.6245; 0.8572 0.6096 0.8739; 0.8174 0.8411 0.1751; 0.9317 0.8471 0.4240; 0.8171 0.8453 0.6780; 0.9291 0.8410 0.9278"}}, "run_times": ["one phase's search with PET-MAD, and its r²SCAN+rVV10 relaxations in our DFT code, 5 runs (95 atoms): 687 to 1,662 s each on 4 vCPUs (AMD EPYC).", "one phase's search with PET-MAD, and its r²SCAN+rVV10 relaxations in our DFT code, 5 runs (95 atoms): 828 to 2,273 s each on 8 vCPUs (AMD EPYC).", "tighter r²SCAN+rVV10 relaxations of the phases in our DFT code, 5 runs (95 atoms): 54 to 119 s each on 8 vCPUs (AMD EPYC, Intel Xeon).", "one phase's r²SCAN+rVV10 relaxations in our DFT code as a clamped film, with starts and steps from PET-MAD, 6 runs (95 atoms): 146 to 367 s each on 8 vCPUs (AMD EPYC, Intel Xeon).", "r²SCAN+rVV10 single points in our DFT code, with a search for lower electronic states and Bader charges (95 atoms): 7,318 s on 8 vCPUs (Intel Xeon).", "the phases, bands and saddle relaxed again in r²SCAN, in our DFT code, with steps from PET-MAD (95 atoms): 1,748 s on 8 vCPUs (AMD EPYC).", "tighter r²SCAN relaxations of the phases in our DFT code (95 atoms): 297 s on 8 vCPUs (AMD EPYC).", "r²SCAN single points in our DFT code, with a search for lower electronic states (95 atoms): 1,781 s on 8 vCPUs (Intel Xeon).", "the phases, bands and saddle relaxed again in PBEsol, in our DFT code, with steps from PET-MAD (95 atoms): 2,124 s on 8 vCPUs (Intel Xeon).", "tighter PBEsol relaxations of the phases in our DFT code (95 atoms): 607 s on 8 vCPUs (Intel Xeon).", "PBEsol single points in our DFT code, with a search for lower electronic states (95 atoms): 112 s on 8 vCPUs (AMD EPYC).", "the phases, bands and saddle relaxed again in LDA, in our DFT code, with steps from PET-MAD (95 atoms): 8,968 s on 8 vCPUs (Intel Xeon).", "tighter LDA relaxations of the phases in our DFT code (95 atoms): 241 s on 8 vCPUs (Intel Xeon).", "LDA single points in our DFT code, with a search for lower electronic states (95 atoms): 530 s on 8 vCPUs (Intel Xeon).", "HSE06 single points in our DFT code, with a search for lower electronic states (95 atoms): 1,892 s on 16 vCPUs (AMD EPYC).", "HSE06 single points in our DFT code, with a search for lower electronic states, 2 runs (95 atoms): 17 to 61 s each on one H100."]}